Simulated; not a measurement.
{"formula": "Zn(OH)2", "space_group": "P2_12_12_1", "property": "orbital make-up of the electronic states", "method": {"name": "r²SCAN, with Löwdin's projections of the states", "program": "our DFT code", "known_error": "In our tests on 61 crystals, our DFT code and VASP agreed within 0.05 eV on a centre and 1 point on a share nine times in ten, but another choice of orbitals often changes a share by 10 to 60% of itself, and typically moves a centre by 0.1 eV, or by 0.3 for an early metal's d and 0.7 for a metal's p."}, "notes": ["Our DFT code projects the states on free atoms' orbitals, made orthogonal by Löwdin's method, and our own script averages over energy, so counts and shares are approximate.", "A shell's centre is the mean energy of the middle 80% of its filled states, over all its element's atoms, and its marks are the means around their 10% and 90% points. Its count includes its share of the bonds, so a formally empty shell has one too.", "What a shell has below the lowest energy that is counted, as in the 2s bands of N, O and F, is left out, so its count can be short.", "In our tests against measurement (in arXiv:1505.05245 and arXiv:2007.11150), r²SCAN put the d states of Zn and Cd 1.6 to 3.2 eV too high.", "Energies are from the valence-band top, and states are counted down to −12 eV, or −17 for Zn 3d. A shell may have gaps between its marks, so its centre is a mean and needn't be a level. Weight in a distant band can pull a mark far out, and the centre too.", "The shares of the highest filled and the lowest empty state are means over any states that are degenerate with them. Those within 0.3 eV can differ, since a flatter band nearby can outweigh that state.", "The remaining notes are on the crystal's structure and ground state.", "The gap in r²SCAN is typically 20 to 30% too narrow, by our tests."], "caution": "Some of these results are doubtful; see the notes after them.", "structure": {"cell": {"a": 4.834, "b": 5.075, "c": 8.533}, "sites": [["Zn", "4a", 0.0717, 0.1471, 0.1238], ["O", "4a", 0.1155, 0.6176, 0.5789], ["O", "4a", 0.1759, 0.8175, 0.2238], ["H", "4a", 0.0325, 0.1391, 0.8427], ["H", "4a", 0.2487, 0.68, 0.1537]], "relaxed_in": "r²SCAN", "starting_structure": "a measured one, of the deuterated compound, from the Crystallography Open Database"}, "values": {"filled_shells": {"Zn 3d": {"electrons_per_atom": 9.9, "centre_eV": -3.75, "lower_mark_eV": -5.1, "upper_mark_eV": -1.5}, "O 2p": {"electrons_per_atom": 5.2, "centre_eV": -2.92, "lower_mark_eV": -6.1, "upper_mark_eV": -0.4}, "H 1s": {"electrons_per_atom": 0.3, "centre_eV": -5.71, "lower_mark_eV": -6.4, "upper_mark_eV": -2.9}}, "shares_within_0.3_eV_of_the_valence_band_top_percent": {"O 2p": 77, "Zn 3d": 22, "the rest": 2}, "shares_within_0.3_eV_of_the_conduction_band_bottom_percent": {"H 1s": 19, "O 2p": 3, "the rest": 77}, "shares_of_the_highest_filled_state_percent": {"O 2p": 76, "Zn 3d": 23, "the rest": 1}, "shares_of_the_lowest_empty_state_percent": {"H 1s": 19, "O 2p": 1, "the rest": 80}}, "ground_state": {"method": "r²SCAN", "program": "our DFT code", "energy_above_hull_meV_per_atom": 0, "magnetic_order": "none"}, "notes_on_the_results": {"notes": ["The rest of the states lies in shells that aren't named, such as most elements' outer s, or in no orbital, as between the atoms. At the conduction-band bottom it is so large that the named shells are a poor description. Most metals' empty p shells aren't projected on, so their neighbours' counts and shares take in part of that weight.", "The remaining notes are on the crystal's structure and ground state.", "Only estimates put some other structures of this formula higher, so one may still be lower. They rest partly on a stored DFT result in our DFT code's r²SCAN+rVV10, shifted by a fit to the scale of our DFT code's r²SCAN, and partly on structures that a learned potential relaxed, and DFT didn't."]}, "run_times": {"this_property": ["Our DFT code, r²SCAN single point with density of states (20 atoms, 75 k-points, 924-point k-mesh for the density of states): 27 s on 16 vCPUs (AMD EPYC)."]}}